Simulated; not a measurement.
{"material": "amorphous As₃₈S₆₂", "family": "infrared chalcogenide glasses", "design": {"base": "As", "second": "S", "second_percent": 62, "third": null, "third_percent": 0, "fourth": null, "fourth_percent": 0}, "nominal_atomic_percent": {"As": 38.0, "S": 62.0}, "method": "One cell of this glass, which learned potentials quenched from the melt and DFT then relaxed. One cell's values scatter about the glass's. The melts were cooled under a load, which was chosen to bring six trial glasses near their measured densities. So fast a quench leaves more disorder than a real glass has, and the composition may really crystallise or unmix. VASP then calculated the cells in r²SCAN+rVV10 at one k-point, without spin. A learned potential proposes how the ions follow a strain or a field, and directions in which it slides are pinned. That can leave one cell's modulus a fifth too high. The moduli are Voigt's averages, an upper bound. Neighbours are counted within 0.4 Å of the sum of their covalent radii but not across four-membered rings, and their means are over the atoms. The mean bond length averages each kind of bond's median. The formation energy is from the elements' crystals and molecules, with no correction. The electrons' responses are plain r²SCAN's. The spectrum is of independent electrons on a finer mesh, with the empty bands raised by HSE06's shift. Tauc's line is fitted where α is 100,000 to 400,000 per cm. The index is at 1550 nm, from that spectrum alone. The index leaves out the defects' absorption, below the Tauc gap or under 0.25 eV in r²SCAN. A nearly gapless cell's index can be a fifth from the others'.", "check_against_measurements": {"summary": "Against measurements on chalcogenide films and glasses, this method's mean error, and its root-mean-square error in a change, were: density 3% low and 4% (32 cases, and 1 with no value); Young's modulus 14% low and 20% (32 cases); index 7% high and 11% (18 cases); dielectric constant κ 4% high and 24% (8 cases, and 2 with no value); Tauc gap 22% low and 29% (27 cases). Over amorphous materials of all sorts, they were 1% high and 2% for 50 bond lengths, and 1% high and 13% for 53 coordination numbers. Between like materials the Tauc gap did no better than predicting no change. There were too few cases to judge dielectric constant κ. No formation energy or thermal conductivity was compared.", "properties": {"density": {"bar": "met", "least_change_taken_as_resolved": "10%"}, "Young's modulus": {"bar": "missed, with an error in a change of 20%, against a bar of 13% and 44% for predicting no change", "least_change_taken_as_resolved": "22%"}, "refractive index": {"bar": "missed, with an error in a change of 11%, against a bar of 3.5% and 22% for predicting no change", "least_change_taken_as_resolved": "13%"}, "mean bond length": {"bar": "missed, with an error in a change of 2.7% among films, against a bar of 2% and 22% for predicting no change", "least_change_taken_as_resolved": "4%"}, "mean coordination number": {"bar": "missed, with an error in a change of 13% (15% among films), against a bar of 10% and 69% for predicting no change", "least_change_taken_as_resolved": "17%"}}, "failed": {"Tauc gap, between like materials": "an error in a change of 29%, against a bar of 9% and 24% for predicting no change"}}, "atoms_in_the_cell": {"As": 38, "S": 62}, "density_g_per_cm3": 3.004, "mean_coordination": 2.38, "mean_bond_length_angstrom": 2.271, "formation_energy_ev_per_atom": -0.051, "refractive_index": 2.415, "tauc_gap_ev": 2.105, "electronic_dielectric_constant": 6.455, "hse06_gap_between_levels_at_gamma_ev": 0.652, "failures": ["It gave no ions' response. The learned potential, which proposes the ions' moves, kept sliding into other minima.", "It gave no elastic constants. The learned potential, which proposes the ions' moves, kept sliding into other minima."], "structure_from_the_learned_potential": {"cubic_cell_side_angstrom": 13.733, "positions_angstrom": {"As": [[6.652, 8.755, 1.772], [4.082, 7.602, 3.945], [9.297, 12.981, 0.947], [0.786, 1.282, 6.968], [13.694, 8.008, 2.199], [10.851, 10.024, 13.537], [13.406, 4.709, 3.558], [5.61, 12.521, 8.993], [7.621, 3.77, 8.69], [10.07, 6.2, 12.401], [2.264, 6.354, 6.444], [11.574, 2.806, 7.39], [2.0, 8.884, 6.549], [10.267, 4.24, 2.497], [0.83, 5.794, 9.574], [2.721, 3.709, 11.666], [10.212, 8.122, 8.121], [12.974, 11.73, 10.474], [9.664, 2.519, 13.307], [10.913, 9.363, 2.959], [4.118, 0.582, 0.163], [2.442, 1.408, 3.746], [6.457, 10.562, 7.59], [1.751, 9.239, 10.103], [1.821, 8.25, 13.436], [7.666, 0.849, 7.762], [5.142, 3.492, 4.63], [0.945, 11.789, 3.699], [0.033, 1.096, 10.241], [5.406, 11.2, 13.641], [12.846, 10.661, 6.533], [7.42, 1.512, 2.849], [6.304, 4.697, 1.852], [7.959, 10.366, 9.568], [5.992, 2.72, 11.517], [10.295, 4.923, 5.37], [7.643, 7.508, 10.693], [9.292, 10.77, 5.49]], "S": [[2.864, 12.914, 3.53], [6.655, 2.617, 0.994], [8.027, 7.41, 8.452], [7.583, 12.542, 10.12], [5.269, 10.523, 2.037], [1.218, 6.269, 2.998], [13.722, 8.82, 5.504], [1.902, 1.269, 0.211], [4.855, 9.38, 8.651], [13.696, 7.892, 9.644], [4.544, 0.965, 11.656], [0.78, 12.091, 5.931], [4.756, 4.44, 12.343], [11.013, 2.779, 5.176], [10.227, 8.257, 1.048], [5.037, 7.679, 0.511], [5.517, 1.243, 4.07], [0.963, 11.078, 9.097], [1.258, 10.041, 12.162], [0.032, 3.446, 7.269], [10.347, 2.065, 1.655], [9.489, 0.002, 6.803], [12.285, 13.456, 9.141], [3.479, 9.565, 5.004], [10.011, 8.137, 5.965], [10.659, 4.838, 7.68], [1.858, 3.295, 0.024], [9.686, 8.228, 11.422], [5.525, 3.005, 9.316], [11.836, 2.661, 12.452], [12.222, 4.901, 1.605], [8.547, 13.015, 5.117], [7.189, 13.241, 1.798], [0.378, 13.193, 11.778], [1.746, 9.321, 1.71], [4.119, 4.27, 2.791], [13.464, 7.444, 0.025], [8.773, 1.922, 9.408], [4.492, 10.835, 10.114], [6.329, 7.886, 3.813], [7.466, 2.849, 6.628], [11.879, 10.937, 1.614], [8.788, 11.088, 13.53], [0.14, 1.36, 3.84], [2.753, 1.811, 5.99], [3.364, 12.205, 13.503], [5.091, 9.038, 12.704], [13.386, 13.45, 2.772], [1.752, 5.759, 11.649], [11.418, 11.482, 4.974], [8.177, 5.377, 11.47], [9.997, 10.451, 8.679], [1.887, 0.89, 8.941], [2.867, 6.107, 8.612], [7.13, 4.363, 3.924], [9.197, 0.403, 12.718], [8.848, 5.368, 1.331], [4.432, 6.424, 5.863], [12.186, 6.096, 4.846], [11.308, 3.56, 10.699], [8.861, 10.294, 3.32], [11.688, 5.555, 10.846]]}}, "structure_relaxed_by_dft": {"cubic_cell_side_angstrom": 13.877, "positions_angstrom": {"As": [[6.593, 8.857, 1.68], [4.026, 7.789, 3.843], [9.528, 13.182, 0.817], [0.733, 1.447, 7.22], [13.774, 7.565, 2.148], [11.013, 10.236, 13.572], [13.557, 4.722, 4.1], [5.53, 12.825, 9.237], [7.518, 3.778, 8.783], [10.439, 6.334, 12.379], [2.233, 6.456, 6.463], [11.608, 2.837, 7.666], [2.008, 8.994, 6.577], [10.488, 4.18, 2.632], [1.295, 5.878, 9.72], [2.919, 3.877, 11.792], [10.275, 8.489, 8.244], [12.975, 11.848, 10.512], [9.85, 2.626, 13.515], [11.17, 9.402, 2.779], [3.921, 0.628, 0.116], [2.378, 1.55, 3.965], [6.161, 10.825, 7.782], [1.632, 9.393, 10.448], [1.837, 8.368, 13.63], [7.57, 0.924, 7.788], [5.231, 3.45, 4.378], [1.018, 12.013, 3.817], [13.843, 1.052, 10.44], [5.295, 11.412, 13.836], [13.04, 10.767, 6.563], [7.659, 1.502, 2.809], [6.479, 4.63, 1.651], [7.91, 10.608, 9.559], [6.081, 2.463, 11.593], [10.295, 4.872, 5.552], [7.892, 7.576, 10.834], [9.595, 10.657, 5.432]], "S": [[2.899, 13.221, 3.77], [6.959, 2.517, 0.892], [8.174, 7.672, 8.53], [7.609, 12.773, 10.183], [5.23, 10.643, 2.063], [1.234, 6.249, 3.469], [0.022, 9.007, 5.406], [1.745, 1.439, 13.713], [4.663, 9.716, 9.072], [0.171, 7.849, 9.598], [4.525, 0.795, 11.769], [0.715, 12.325, 6.052], [5.022, 4.232, 12.549], [11.159, 2.805, 5.386], [10.448, 8.377, 0.878], [4.99, 7.847, 0.373], [5.709, 1.205, 3.951], [0.894, 11.145, 9.252], [0.613, 9.91, 12.405], [13.775, 3.54, 7.686], [10.572, 2.04, 1.69], [9.357, 0.027, 6.596], [12.392, 13.612, 9.192], [3.573, 9.664, 5.145], [10.009, 8.461, 5.997], [10.6, 4.825, 7.892], [1.918, 3.46, 13.815], [9.928, 8.405, 11.4], [5.482, 2.831, 9.426], [12.001, 2.718, 12.663], [12.647, 4.677, 2.009], [8.328, 12.707, 5.389], [7.488, 13.315, 1.844], [0.252, 13.211, 11.895], [1.429, 9.229, 1.804], [4.332, 4.143, 2.432], [0.341, 6.701, 0.106], [8.765, 1.959, 9.411], [4.426, 11.231, 10.508], [6.296, 7.919, 3.693], [7.41, 2.935, 6.682], [12.016, 11.106, 1.565], [8.954, 11.257, 13.622], [0.099, 1.385, 3.997], [2.604, 2.17, 6.162], [3.199, 12.355, 13.805], [5.14, 9.279, 12.796], [13.568, 13.639, 2.876], [2.512, 6.105, 11.628], [11.567, 11.64, 5.02], [8.532, 5.467, 11.503], [9.889, 10.8, 8.439], [1.852, 0.921, 9.13], [3.17, 6.31, 8.531], [7.237, 4.37, 3.784], [9.255, 0.541, 12.815], [9.287, 5.366, 1.333], [4.297, 6.374, 5.584], [12.104, 6.178, 5.08], [11.435, 3.588, 10.891], [9.048, 10.193, 3.325], [12.041, 5.535, 10.893]]}}, "run_times": ["melt and quench on a learned NEP in LAMMPS, and an anneal on PET-MAD-S 1.6, 6 runs (100 atoms): 1,038 to 1,188 s each on 4 vCPUs (AMD EPYC).", "r²SCAN+rVV10 relaxation in VASP, 6 runs (100 atoms): 292 to 2,108 s each on 16 vCPUs (AMD EPYC, Intel Xeon).", "r²SCAN response to a field in VASP, 3 runs (100 atoms): 864 to 2,377 s each on 16 vCPUs (AMD EPYC, Intel Xeon).", "r²SCAN+rVV10 force constants in VASP, with no result: 336 s on 16 vCPUs (AMD EPYC).", "r²SCAN+rVV10 elastic constants in VASP, with no result, 2 runs: 242 to 657 s each on 16 vCPUs (AMD EPYC).", "HSE06 levels in VASP, 4 runs (100 atoms): 161 to 444 s each on 16 vCPUs (AMD EPYC, Intel Xeon).", "r²SCAN optical spectrum in VASP, 4 runs (100 atoms): 375 to 690 s each on 16 vCPUs (Intel Xeon).", "r²SCAN+rVV10 force constants in VASP, 2 runs (100 atoms): 428 to 541 s each on 16 vCPUs (AMD EPYC, Intel Xeon).", "r²SCAN+rVV10 elastic constants in VASP, 4 runs (100 atoms): 637 to 1,098 s each on 16 vCPUs (AMD EPYC, Intel Xeon).", "r²SCAN response to a field in VASP, with no result: 77 s on 16 vCPUs (Intel Xeon)."]}